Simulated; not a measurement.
{"formula": "MgFe3P2", "space_group": "C2/m", "property": "Bader charges", "method": {"name": "r²SCAN, with Bader's analysis of the density", "program": "our DFT code", "known_error": "In our tests on over 100 crystals, our DFT code's and VASP's mean charges of an element differed by 0.01 e in the median, and by about 0.3 e at most, in perchlorates, where our DFT code's match a calculation with all the electrons."}, "notes": ["Sites are numbered by element in the order of the structure's list, and are given only where an element's atoms differ by 0.05 e or more.", "A Bader charge is not an oxidation state: in a salt it's usually smaller, and in an alloy it also counts how the atoms share the space.", "Our own script averages the atoms' charges, and gives any maximum of the density on a bond between two like atoms of a non-metal or metalloid to those atoms.", "Electrons between the atoms, as in an electride, count as an atom's unless the density has a maximum there.", "The remaining notes are on the crystal's structure and ground state.", "r²SCAN puts the magnetic metals Cr, Fe and Co too low in energy beside many of their compounds, so one that has been made can seem unstable, most of all where that element is among its competing phases.", "In square sheets of Fe in tetrahedra, r²SCAN gives moments that are too large, and often a gap. Real crystals with such sheets are mostly metals, with smaller moments or, as in FeSe and LiFeAs, no magnetic order.", "r²SCAN can give a metal moments that are too large, or that the real one lacks, and can choose the wrong order."], "caution": "The crystal's structure or ground state is in some doubt; see the notes after the results.", "values": {"mean_charges_e": {"Mg": 1.67, "Fe": 0.22, "P": -1.17}, "charges_of_unlike_sites_e": {"Fe1": 0.17, "Fe2": 0.31, "Fe3": 0.08, "Fe4": 0.3, "Fe5": 0.23, "P1": -1.17, "P2": -0.96, "P3": -1.39}, "mean_basin_volumes_Å3": {"Mg": 5.7, "Fe": 11.7, "P": 18.6}}, "structure": {"cell": {"a": 14.656, "b": 3.665, "c": 8.957, "beta": 104.17}, "sites": [["Mg", "2a", 0, 0, 0], ["Mg", "4i", 0.161, 0, 0.7015], ["Fe", "2d", 0, 0.5, 0.5], ["Fe", "4i", 0.0387, 0, 0.3524], ["Fe", "4i", 0.213, 0, 0.3947], ["Fe", "4i", 0.3177, 0, 0.0228], ["Fe", "4i", 0.3806, 0, 0.7944], ["P", "4i", 0.1995, 0, 0.1473], ["P", "4i", 0.353, 0, 0.5358], ["P", "4i", 0.459, 0, 0.2086]], "relaxed_in": "r²SCAN", "starting_structure": "a calculated one from the Alexandria database"}, "ground_state": {"method": "r²SCAN", "program": "our DFT code", "energy_above_hull_meV_per_atom": 83, "magnetic_order": "ferrimagnetic"}, "notes_on_the_results": {"notes": ["The remaining notes are on the crystal's structure and ground state.", "Against the structure on which the magnetic orders were first compared, the lowest one's relaxation strains the crystal by up to 1.6% and shifts atoms by up to 0.12 Å."]}, "run_times": {"this_property": ["Our DFT code, r²SCAN single point with Bader charges (18 atoms, 432 k-points, spin-polarised): 3.1 min on 16 vCPUs (Intel Xeon)."]}}